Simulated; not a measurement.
{"formula": "Yb2Fe12P7", "space_group": "P-6", "property": "a calculation that gave no result", "of": {"calculation": "small strains"}, "method": {"name": "small strains, for the crystal as relaxed in r²SCAN", "program": "The DFT code for the ground state"}, "notes": ["The remaining notes are on the crystal's structure and ground state.", "r²SCAN binds trivalent Yb too weakly, by about 0.6 eV for each Yb atom beyond its usual error, and divalent YbCl₂ by 0.4, in our tests against measurement. r²SCAN puts the magnetic metals Cr, Fe and Co too low in energy beside many of their compounds, so one that has been made can seem unstable, most of all where that element is among its competing phases.", "r²SCAN puts ytterbium's filled 4f states too high, which often closes a gap.", "r²SCAN can give a metal moments that are too large, or that the real one lacks, and can choose the wrong order."], "caution": "The crystal's structure or ground state is in some doubt; see the notes after the results.", "structure": {"cell": {"a": 9.373, "c": 3.561}, "sites": [["Yb", "1a", 0, 0, 0], ["Yb", "1d", "1/3", "2/3", 0.5], ["Fe", "3j", 0.0936, 0.3798, 0], ["Fe", "3j", 0.3904, 0.2144, 0], ["Fe", "3k", 0.0514, 0.7611, 0.5], ["Fe", "3k", 0.5292, 0.1104, 0.5], ["P", "1e", "2/3", "1/3", 0], ["P", "3j", 0.0811, 0.6203, 0], ["P", "3k", 0.2446, 0.0422, 0.5]], "relaxed_in": "r²SCAN", "starting_structure": "a calculated one from the Materials Project"}, "ground_state": {"method": "r²SCAN", "program": "dft", "energy_above_hull_meV_per_atom": 8, "magnetic_order": "antiferromagnetic", "kind_of_order_is_decided_in_this_method": false}, "notes_on_the_results": {"notes": ["A strained cell's calculation didn't finish.", "The remaining notes are on the crystal's structure and ground state.", "The magnetic order is undecided, since the lowest states are too close to rank with confidence.", "A non-collinear magnetic order, of which none was calculated, is likely to be lower.", "In its magnetic order, a distortion strains the crystal by up to 0.5% and shifts atoms by up to 0.03 Å, which is averaged out in the structure that is given."]}, "run_times": {"this_calculation": ["r²SCAN relaxation in a fixed cell for the elastic constants, with its SCF unconverged (42 atoms, 195 k-points, spin-polarised): 86 min on 16 vCPUs (AMD EPYC).", "r²SCAN relaxation in a fixed cell for the elastic constants, 2 runs (42 atoms, 195 k-points, spin-polarised): 3.1 h (7 steps) and 3.9 h (10 steps) on 16 vCPUs (AMD EPYC).", "r²SCAN relaxation in a fixed cell for the elastic constants, unfinished (42 atoms, 195 k-points, spin-polarised): 5.0 h on 16 vCPUs (AMD EPYC).", "Together these used 216 vCPU-hours."]}}